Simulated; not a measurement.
{"molecule": "TiCl3(Me-amd)", "what": "The cross section and rate for the ionisation of trichloro(N,N'-dimethylacetamidinato)titanium by electrons, with its polarisability, in the gas", "formula": "C4H9Cl3N2Ti", "ligands": {"Me-amd": "N,N'-dimethylacetamidinato"}, "about": "Each species is calculated as one molecule in vacuum, in its lowest form found. Molecules are chosen to fill series, and some have never been made.", "series": ["The ions of MCl3(Me-amd), in the gas", "The ions of TiCl3X, in the gas"], "method": {"structure": "The lowest form found of the neutral, a singlet, from starts that the learned potential OrbMol-v2 proposed. It was relaxed in ωB97X-D3(BJ), in PySCF.", "cross_section": "The binary-encounter-Bethe (BEB) model of Kim and Rudd (Phys. Rev. A 50, 3954), a formula with no fitted constant, on the binding and kinetic energies of Hartree–Fock orbitals from PySCF 2.15.1. Those are in def2-TZVP. The level with the largest share (98%) of the orbital that ωB97X-D3(BJ)'s ion lacks is moved to ωB97M-V's vertical ionisation energy, as is any that lies above that, and the others keep Hartree–Fock's energies, which are often too deep. The rates depend strongly on those levels, so they're rougher than the peak. It's the total over all the ions that a collision gives, but leaves out excitation followed by autoionisation. Orbitals of like energies are listed together. Atoms beyond Ne have that basis uncontracted, and SBKJC core potentials, after Huo and Kim (Chem. Phys. Lett. 319, 576). Ionisation from those cores is left out.", "on_G₀W₀'s_levels": "The same sum, on ωB97X-D3(BJ)'s orbitals in that basis, with their binding energies from PySCF's G₀W₀ (density-fitted, by analytic continuation), and with no level moved. Each estimates a band of the photoelectron spectrum, without spin–orbit coupling, though beyond about 20 eV a real band often breaks up into satellites. Levels that DFT puts deeper than 40 eV only keep DFT's energies, and are marked so. A level's make-up is Löwdin's, in the free atoms' orbitals.", "dipole_and_polarisability": "ωB97M-V without its VV10 term, in PySCF, with all electrons in x2c-TZVPPall and diffuse functions. The polarisability is the electronic part alone, from the dipole in small static fields."}, "checks_against_measurements": ["On 1 measured peak cross section of a transition metal's compound, BEB on Hartree–Fock's levels is off by 0.30 Å² (2.0%), but that is too few to judge. BEB on G₀W₀'s levels is off by 9.7%.", "The rates, and the cross sections away from the peak, aren't checked.", "On 23 measured first photoelectron bands of transition metals' compounds (mostly closed shells), G₀W₀ is off by a mean of 0.25 eV (2.6%) and at most 0.7 eV, which passes the limit of 5% that was set beforehand. Their deeper levels aren't checked.", "On 16 measured polarisabilities (of hydrides, halides, three metallocenes and OsO4), ωB97M-V is off by a mean of 0.31 Å³ (3.6%), which passes the limit of 6% that was set beforehand, as do its trends. It had no case like this one, so this counts as unchecked."], "vertical_ionisation_energy_eV": {"ωB97M-V": 8.76, "PBE0-D3(BJ)": 8.57, "r²SCAN-D4": 8.44, "B2GP-PLYP-D3(BJ)": 8.77}, "Hartree–Fock_orbitals_[binding_eV,kinetic_eV,electrons]": [[10.0, 44.7, 2, "moved to the ionisation energy"], [11.6, 25.7, 4], [12.0, 28.6, 2], [12.3, 34.2, 2], [13.0, 24.2, 4], [13.0, 26.6, 2], [13.4, 33.1, 2], [13.9, 32.7, 4], [14.1, 41.1, 2], [14.3, 26.7, 2], [15.7, 39.5, 2], [16.1, 32.1, 2], [16.3, 28.8, 4], [16.8, 27.6, 2], [18.2, 27.1, 2], [19.0, 35.7, 4], [20.4, 42.1, 2], [24.8, 42.0, 2], [27.1, 38.1, 2], [28.3, 34.6, 2], [28.6, 18.1, 4], [29.1, 15.8, 2], [32.5, 51.0, 2], [36.0, 49.9, 2], [54.1, 66.7, 6], [84.6, 37.8, 2], [307.5, 435.9, 8], [424.0, 601.8, 4]], "BEB_cross_section_Å²": {"10 eV": 0.182, "12 eV": 0.567, "15 eV": 2.86, "20 eV": 8.32, "30 eV": 16.5, "50 eV": 23.5, "70 eV": 25.1, "100 eV": 24.6, "200 eV": 19.7, "500 eV": 11.6, "1000 eV": 7.03}, "its_peak": {"eV": 76, "Å²": 25.2}, "BEB_rate_coefficient_for_Maxwellian_electrons_m³_per_s": {"kT = 2 eV": {"value": 4.8e-16, "with_the_methods'_highest_and_lowest_ionisation_energies": [4.8e-16, 5.3e-16]}, "kT = 3 eV": {"value": 4.2e-15, "with_the_methods'_highest_and_lowest_ionisation_energies": [4.2e-15, 4.4e-15]}, "kT = 5 eV": {"value": 2.9e-14, "with_the_methods'_highest_and_lowest_ionisation_energies": [2.9e-14, 3e-14]}, "kT = 10 eV": {"value": 1.6e-13, "with_the_methods'_highest_and_lowest_ionisation_energies": [1.6e-13, 1.7e-13]}}, "on_G₀W₀'s_levels": {"G₀W₀_levels_[binding_eV,kinetic_eV,electrons,make-up]": [[9.1, 47.0, 2, "73% N 2p"], [10.6, 26.9, 4, "92% Cl 3p"], [10.9, 35.9, 2, "60% Cl 3p, 22% N 2p"], [11.2, 32.9, 2, "69% Cl 3p"], [11.9, 26.3, 6, "78% Cl 3p"], [12.1, 34.1, 2, "62% Cl 3p"], [12.5, 36.3, 2, "72% Cl 3p"], [12.6, 43.8, 2, "26% Cl 3p, 21% Ti 3d"], [12.9, 30.3, 4, "43% Cl 3p, 21% C 2p"], [14.4, 39.4, 2, "48% C 2p, 25% N 2p"], [14.9, 33.9, 2, "53% C 2p, 31% H 1s"], [15.2, 29.3, 4, "57% C 2p, 30% H 1s"], [15.5, 28.4, 2, "52% C 2p, 28% H 1s"], [16.5, 27.7, 2, "53% C 2p, 24% N 2p"], [17.1, 35.8, 4, "47% C 2p, 26% N 2p"], [18.2, 42.9, 2, "35% C 2p"], [21.9, 43.6, 2, "33% C 2s, 29% H 1s"], [23.8, 39.2, 2, "39% C 2s, 25% N 2p"], [24.0, 18.2, 2, "84% Cl 3s"], [24.0, 22.2, 2, "69% Cl 3s"], [24.2, 16.1, 2, "85% Cl 3s"], [24.3, 32.1, 2, "32% C 2s, 32% Cl 3s"], [27.5, 51.6, 2, "45% N 2s, 25% C 2p"], [30.3, 50.8, 2, "40% N 2s, 32% C 2s"], [46.2, 65.4, 6, "98% Ti 3p", "DFT's"], [71.5, 37.2, 2, "97% Ti 3s", "DFT's"], [281.3, 435.5, 8, "99% C 1s", "DFT's"], [392.8, 601.3, 4, "100% N 1s", "DFT's"]], "BEB_cross_section_Å²": {"10 eV": 0.121, "12 eV": 0.949, "15 eV": 4.46, "20 eV": 11.1, "30 eV": 20.3, "50 eV": 27.7, "70 eV": 29.2, "100 eV": 28.3, "200 eV": 22.3, "500 eV": 13.0, "1000 eV": 7.88}, "its_peak": {"eV": 72, "Å²": 29.2}, "BEB_rate_coefficient_for_Maxwellian_electrons_m³_per_s": {"kT = 2 eV": 6.9e-16, "kT = 3 eV": 5.9e-15, "kT = 5 eV": 3.9e-14, "kT = 10 eV": 2e-13}, "agreement": "Its first level, at 9.06 eV, is 4% above ωB97M-V's vertical ionisation energy. Its peak is 16% above that on Hartree–Fock's levels, and its rate at kT = 3 eV is 41% above theirs."}, "in_ωB97M-V": {"dipole_moment_D": 6.86, "mean_polarisability_Å³": 21.7}, "atoms_in_ωB97X-D3(BJ)_Å": "Ti 0.000 0.000 0.000; Cl -2.124 -0.328 0.347; Cl 0.926 0.087 2.028; Cl 0.407 2.091 -0.624; C 0.157 0.086 -3.246; N 0.206 -0.580 -1.961; C 1.129 -1.456 -1.607; C 2.206 -2.016 -2.485; N 1.014 -1.720 -0.305; C 1.964 -2.529 0.431; H -0.733 0.728 -3.273; H 1.039 0.725 -3.418; H 0.074 -0.646 -4.066; H 2.240 -3.111 -2.386; H 3.182 -1.624 -2.157; H 2.053 -1.751 -3.537; H 2.952 -2.045 0.509; H 2.087 -3.515 -0.047; H 1.584 -2.683 1.448", "run_times": ["ωB97X-D3(BJ) relaxations of a neutral species, with its vibrations, and its single points in four functionals and with spin–orbit coupling, and its ions at that structure, its Hartree–Fock orbitals and its dipole in small fields, in PySCF (19 atoms): 2,374 s on 16 vCPUs (Intel Xeon).", "ωB97X-D3(BJ) single points of a neutral and its cation, with the neutral's Hartree–Fock orbitals and G0W0 levels, in PySCF (19 atoms): 248 s on 16 vCPUs (Intel Xeon)."]}